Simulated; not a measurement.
{"material": "amorphous Ge₁₆Se₆₂Te₂₂", "nominal_atomic_percent": {"Ge": 16.0, "Se": 62.0, "Te": 22.0}, "how_its_cells_were_made": "A learned potential (a NEP) cooled 6 melts of about 100 atoms (starting temperature 1200 K) at 0.7 K/ps, under 0.3 GPa, and another, PET-MAD, annealed them. VASP, in r²SCAN+rVV10 without spin, then relaxed each glass's atoms and volume at 0 K. The melts were cooled under a load, which was chosen to bring six trial glasses near their measured densities. So fast a quench leaves more disorder than a real glass has, and the composition may really crystallise or unmix.", "cell": "Number 4 of 6. One cell's values scatter about the glass's.", "atoms_in_the_cell": {"Ge": 16, "Se": 62, "Te": 22}, "structure": {"method": "A learned potential's quench, last relaxed in r²SCAN+rVV10 by our DFT code.", "cubic_cell_side_angstrom": 14.772, "positions_angstrom": {"Ge": [[7.97, 14.43, 1.62], [10.61, 8.84, 7.83], [8.01, 8.32, 10.27], [10.79, 6.05, 9.91], [6.41, 7.94, 1.02], [4.69, 12.51, 6.6], [8.92, 0.4, 4.88], [1.94, 13.75, 8.56], [6.57, 9.94, 12.45], [2.78, 8.04, 1.81], [5.46, 7.65, 4.39], [0.49, 3.05, 14.5], [10.93, 2.79, 11.02], [0.32, 9.58, 12.29], [0.74, 1.74, 6.78], [3.36, 3.27, 12.6]], "Se": [[10.63, 4.56, 3.84], [12.29, 4.74, 11.19], [2.88, 0.83, 7.37], [9.46, 2.97, 9.14], [14.36, 13.86, 8.52], [3.72, 6.45, 3.3], [11.9, 8.14, 9.68], [10.31, 4.84, 7.9], [5.78, 14.14, 7.89], [11.07, 8.17, 0.74], [4.9, 11.55, 12.73], [12.38, 12.26, 4.29], [7.68, 13.47, 3.8], [14.22, 10.86, 10.49], [7.97, 1.28, 12.55], [11.33, 11.1, 7.9], [9.84, 14.15, 6.82], [14.43, 8.65, 5.84], [10.24, 14.08, 0.89], [6.1, 3.51, 10.18], [13.59, 7.79, 12.8], [13.26, 6.69, 6.38], [4.23, 9.21, 5.7], [1.0, 3.38, 5.11], [12.21, 0.92, 10.35], [1.96, 4.11, 8.98], [6.0, 10.52, 6.67], [4.4, 9.06, 0.42], [8.25, 8.45, 7.96], [0.64, 6.14, 8.73], [2.62, 11.67, 7.59], [9.04, 14.0, 12.18], [10.81, 1.02, 3.56], [2.66, 13.5, 10.8], [2.12, 8.1, 11.76], [1.09, 7.09, 0.48], [12.7, 5.02, 2.75], [4.33, 2.07, 10.76], [4.14, 5.47, 12.84], [12.92, 2.6, 14.54], [7.71, 2.36, 5.47], [1.03, 3.63, 12.28], [9.22, 13.87, 9.84], [8.66, 10.4, 11.28], [9.74, 2.73, 13.09], [11.45, 8.63, 13.23], [3.83, 2.02, 14.61], [11.36, 2.73, 5.09], [6.71, 13.23, 0.01], [6.57, 5.89, 5.5], [14.7, 2.89, 8.7], [7.37, 1.99, 1.59], [14.14, 14.64, 6.24], [7.2, 8.68, 3.14], [5.7, 8.38, 10.87], [1.72, 0.97, 0.01], [3.75, 13.35, 4.6], [1.65, 9.79, 3.01], [7.85, 8.91, 14.19], [6.49, 5.56, 1.1], [1.39, 11.03, 13.86], [8.83, 6.32, 11.22]], "Te": [[11.81, 10.16, 2.39], [3.91, 11.29, 10.24], [14.47, 8.11, 3.31], [5.95, 2.05, 3.66], [1.64, 1.94, 3.07], [12.21, 5.03, 0.28], [9.95, 11.55, 0.69], [2.02, 8.19, 9.2], [4.45, 11.53, 2.91], [0.57, 12.78, 2.67], [13.41, 14.59, 12.37], [10.34, 11.88, 5.64], [10.87, 7.3, 5.76], [6.54, 4.91, 13.43], [14.18, 12.31, 0.1], [14.08, 0.43, 3.0], [1.26, 4.66, 1.65], [4.39, 13.49, 1.0], [4.5, 4.82, 6.59], [12.49, 12.03, 12.01], [4.92, 5.55, 9.17], [7.12, 12.43, 9.37]]}}, "density": {"method": "The volume that VASP's r²SCAN+rVV10 gave after the learned potential's quench.", "known_error": "It was about 4% under the measured density in 32 chalcogenide glasses and films.", "g_per_cm3": 4.57}, "thermal_conductivity": {"method": "Calculated by the harmonic theory of Allen and Feldman, in r²SCAN+rVV10 without spin, by our plane-wave PAW DFT code. That relaxed the cell's atoms again at its volume, to 0.003 eV/Å, and found its force constants by perturbation theory, at 300 eV and Γ. They were interpolated to 4×4×4 wavevectors, with the long-ranged forces of the Born charges. A mode's diffusivity sums its couplings to the others by the heat flux, and we gave that sum's delta function a Gaussian's standard deviation of 0.34 meV, which is four spacings of the lower half of the modes. The modes have Bose–Einstein statistics, and the structure is frozen at every temperature. Anharmonicity, the long free paths of sound waves, any electrons' heat and a film's interfaces are left out.", "known_error": "It usually reads low, and it failed its check on changes. For about 35 chalcogenide glasses and films at room temperature, it gave a median of about 0.75 of the measured value, and 0.6 to 1.15 for eight in ten. Most bulk selenides read about 0.7, as did Ge₂Sb₂Te₅, the best-measured film, while one laboratory's films and two Te-rich glasses mostly read high. It followed the changes among bulk Ge–Ga–Se glasses, but among like tellurides it did worse than assuming none. Other temperatures are unchecked, and many such glasses soften or crystallise below 600 K.", "at_300_k_w_per_m_k": 0.123, "along_x_y_and_z_at_300_k_w_per_m_k": [0.0935, 0.132, 0.144], "by_temperature_w_per_m_k": {"100 K": 0.115, "150 K": 0.119, "200 K": 0.121, "250 K": 0.123, "300 K": 0.123, "400 K": 0.124, "500 K": 0.124, "600 K": 0.124}}, "dielectric_response": {"method": "Perturbation theory in r²SCAN+rVV10 by our DFT code, on one shifted k-point, with the ions' part from the harmonic modes at Γ. One soft mode can dominate that part in a cell.", "known_error": "These weren't checked against measurements, and defect levels in a quenched cell's gap can inflate them. In 99 chalcogenide cells the electronic constant was a median 6% above that of a method in VASP, and the static one 9%.", "electronic_dielectric_constant": 8.17, "static_dielectric_constant": 12.3, "mean_born_charges_e": {"Ge": 2.45, "Se": -0.88, "Te": 0.7}}, "run_times": ["r²SCAN+rVV10 relaxation, perturbation theory with a field and Allen–Feldman sums in our DFT code (100 atoms): 1,680 s on 16 vCPUs (AMD EPYC)."]}